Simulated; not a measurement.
{"formula": "Li2P2Se6", "space_group": "C2/m", "property": "band gap", "method": {"name": "HSE06, without phonons or spin–orbit coupling, but for the values that name the coupling", "program": "dft", "known_error": "In our tests on 150 semiconductors to which it gave 1 to 4 eV, HSE06 missed the measured gap by 0.3 eV on average, and was up to about 1 eV too narrow in ionic ones."}, "notes": ["HSE06's band edges were sought on its k-mesh, at points where the ground state's bands lie at or near their edges, and where its own levels pointed to a narrower gap. So a place that symmetry doesn't fix is usually taken from those bands, and is only rough.", "Coordinates of k are in the reciprocal axes of the conventional cell."], "structure": {"cell": {"a": 11.567, "b": 7.408, "c": 6.788, "beta": 123.65}, "sites": [["Li", "4g", 0, 0.2372, 0], ["P", "4i", 0.1555, 0, 0.5782], ["Se", "4h", 0, 0.2283, 0.5], ["Se", "4i", 0.2058, 0, 0.3129], ["Se", "4i", 0.3229, 0, 0.9442]], "relaxed_in": "r²SCAN", "starting_structure": "a calculated one, made by putting other elements into a structure from the Materials Project or the Crystallography Open Database and relaxing it with the learned potential PET-OMat"}, "values": {"band_gap_eV": 1.95, "gap_type": "indirect", "valence_top_at": "Γ", "conduction_bottom_at": "zone-boundary point k = (0, 0, 0.5)", "least_direct_gap_eV": 2.14, "least_direct_gap_at": "near k = (0.28, 0, 0.08)", "band_gap_with_spin_orbit_eV": 1.95}, "ground_state": {"method": "r²SCAN", "program": "dft", "energy_above_hull_meV_per_atom": 31, "band_gap_eV": 1.36, "magnetic_order": "none"}, "notes_on_the_results": {"notes": ["Spin–orbit coupling doesn't change the gap in r²SCAN on this structure, and so is taken not to change HSE06's."]}, "run_times": {"this_property": ["HSE06 single point with band energies (10 atoms, 4×4×4 k-mesh, bands at 2 k-points): 14 s on 16 vCPUs (AMD EPYC).", "r²SCAN+SOC single point with band energies (10 atoms, 45 k-points, with a search for the band edges over many further k-points): 8 s on 16 vCPUs (AMD EPYC).", "Together these used 5.9 vCPU-minutes.", "Of these, the runs added for a study of the band edges with spin–orbit coupling (methods run: r²SCAN+SOC) used 2.1 vCPU-minutes.", "A calculation may also rest on runs that weren't added for it."]}}